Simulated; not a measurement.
{"formula": "BaAu11", "space_group": "I4_1/amd", "property": "plasma frequency and Fermi velocity", "method": {"name": "r²SCAN", "program": "The DFT code and BoltzTraP2 26.3.1", "known_error": "In our tests on 28 metals, its plasma frequencies missed the measured ones by 13% in the median and were mostly too high, most of all in the magnets Fe and FeSn, at 1.7 and 2.6 times the measured."}, "notes": ["BoltzTraP2 interpolated the bands from 6736 irreducible k-points. The sums over the Fermi surface are at 300 K, without spin–orbit coupling. The plasma frequency is Drude's, unscreened. All electrons are taken to have one mean free path λ, which isn't calculated. Correlations that make electrons heavier are left out."], "structure": {"origin_choice": 2, "cell": {"a": 11.399, "c": 7.457}, "sites": [["Ba", "4a", 0, 0.75, 0.125], ["Au", "4b", 0, 0.25, 0.375], ["Au", "8d", 0, 0, 0.5], ["Au", "32i", 0.1203, 0.0409, 0.1792]], "relaxed_in": "r²SCAN", "starting_structure": "a calculated one from the Alexandria database"}, "values": {"plasma_frequency_eV": 4.36, "rms_fermi_velocity_1e5_m_per_s": 7.32, "resistivity_times_mean_free_path_1e-16_ohm_m2": 20.0, "lowest_plasma_frequency_eV": 3.94, "highest_plasma_frequency_eV": 5.11, "resistivity_times_mean_free_path_along_best_axis_1e-16_ohm_m2": 15.1, "resistivity_times_mean_free_path_along_worst_axis_1e-16_ohm_m2": 24.0}, "ground_state": {"method": "r²SCAN", "program": "dft", "energy_above_hull_meV_per_atom": 15, "magnetic_order": "none"}, "notes_on_the_results": {"notes": ["The plasma frequency is 3.94 eV in the ab plane and 5.11 along c, with a root mean square of 4.36. On their own k-mesh, these sums have 0.27 states per eV and atom at the Fermi level.", "The resistivity times λ is 24.0 × 10⁻¹⁶ Ω m² in the ab plane and 15.1 along c, with a harmonic mean of 20.0."]}, "run_times": {"this_property": ["r²SCAN single point with band energies, 35 runs (24 atoms, 96 k-points): from 29 s (bands at 60 k-points) to 4.6 min (bands at 320 k-points) on 16 vCPUs (Intel Xeon), summing to 79 min.", "BoltzTraP2, band interpolation and Boltzmann transport, 6 runs (24 atoms): from 3 s (8 bands, 26 irreducible k-points) to 40 s (8 bands, 2,376 irreducible k-points) on 4 vCPUs (Intel Xeon), summing to 69 s.", "BoltzTraP2, band interpolation and Boltzmann transport (24 atoms, 8 bands, 6,736 irreducible k-points): 3.8 min on 32 vCPUs (AMD EPYC).", "Together these used 23 vCPU-hours."]}}